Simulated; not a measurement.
{"formula": "La2MgSb4", "space_group": "P-4m2", "property": "Bader charges", "method": {"name": "r²SCAN+rVV10, with Bader's analysis of the density", "program": "our DFT code", "known_error": "In our tests on over 100 crystals, our DFT code's and VASP's mean charges of an element differed by 0.01 e in the median, and by about 0.3 e at most, in perchlorates, where our DFT code's match a calculation with all the electrons."}, "notes": ["Sites are numbered by element in the order of the structure's list, and are given only where an element's atoms differ by 0.05 e or more.", "A Bader charge is not an oxidation state: in a salt it's usually smaller, and in an alloy it also counts how the atoms share the space.", "Our own script averages the atoms' charges, and gives any maximum of the density on a bond between two like atoms of a non-metal or metalloid to those atoms.", "Electrons between the atoms, as in an electride, count as an atom's unless the density has a maximum there.", "The values leave out spin–orbit coupling."], "structure": {"cell": {"a": 4.334, "c": 11.385}, "sites": [["La", "2g", 0, 0.5, 0.2667], ["Mg", "1a", 0, 0, 0], ["Sb", "1c", 0.5, 0.5, 0.5], ["Sb", "1d", 0, 0, 0.5], ["Sb", "2g", 0, 0.5, 0.8368]], "relaxed_in": "r²SCAN+rVV10", "starting_structure": "a calculated one, made by putting other elements into a structure from the Materials Project or the Crystallography Open Database and relaxing it with the learned potential PET-OMat"}, "values": {"mean_charges_e": {"La": 1.53, "Mg": 1.51, "Sb": -1.15}, "charges_of_unlike_sites_e": {"Sb1": -0.54, "Sb2": -0.53, "Sb3": -1.76}, "mean_basin_volumes_Å3": {"La": 23.9, "Mg": 8.1, "Sb": 39.5}}, "ground_state": {"method": "r²SCAN+rVV10", "program": "our DFT code", "energy_above_hull_meV_per_atom": 30, "magnetic_order": "none"}, "run_times": {"this_property": ["Our DFT code, r²SCAN+rVV10 single point with Bader charges (7 atoms, 384 k-points): 29 s on 4 vCPUs (AMD EPYC)."]}}